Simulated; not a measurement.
{"formula": "SrGaTaO5", "space_group": "C2/c", "property": "point defect", "of": {"defect": "Ga on Ta's site"}, "method": {"name": "HSE06 supercell at one k-point, with the atoms held where r²SCAN left them after a search in PBEsol, and corrected for its size", "program": "VASP 6.6.1, with our DFT code for the band gap and the permittivities, and pydefect 0.10.1 for the correction", "known_error": "This sort of defect wasn't checked systematically, but donors' levels deeper than 0.1 eV were 0.3 eV from measured ones on average, and anion vacancies' 0.5 eV; it binds localised holes less deeply than our study in r²SCAN, by up to 2 eV in the widest gaps."}, "notes": ["Charges from +4 to −2 were calculated, in a supercell of 80 atoms whose images lie 10.5 Å apart. There, at one mean-value k-point, away from Γ, VASP relaxed 24 defect structures with PBEsol, and then, with r²SCAN, the best at each charge that the defect held. A relaxation stops, often at its first step in the second functional, once it is predicted to gain under 4 meV more in the first or 8 meV in the second, and that gain is counted. One that runs out of steps may have up to 50 meV left. The size correction (after Kumagai and Oba) uses a static permittivity of 13 to 38 by axis.", "No charge more negative than −2 was calculated, so any level at which this Ga takes electrons into its own s shell is missing. Only the nearest neighbours are listed, so longer bonds may be left out.", "In such a compound of Ta, HSE06's gap may be too wide as well as too narrow, and the levels' depths err with it.", "The remaining notes are on the crystal's structure and ground state.", "In a wide-gap oxide of Ti, V, Nb, Ta, Mo or W, the gap in r²SCAN is typically 0 to 15% below the measured edge of absorption, by our tests."], "caution": "Some of these results are doubtful; see the notes after them.", "structure": {"cell": {"a": 6.912, "b": 9.239, "c": 7.482, "beta": 113.98}, "sites": [["Sr", "4e", 0, 0.3301, 0.25], ["Ga", "4e", 0, 0.6864, 0.25], ["Ta", "4a", 0, 0, 0], ["O", "4e", 0, 0.062, 0.25], ["O", "8f", 0.0961, 0.2008, 0.5999], ["O", "8f", 0.2003, 0.4402, 0.9129]], "relaxed_in": "r²SCAN", "starting_structure": "a calculated one from the Alexandria database"}, "values": {"host_band_gap_eV": 5.22, "stable_charges": null, "transition_levels": [{"charges": "+1/-2", "above_valence_band_eV": null, "below_conduction_band_eV": null}]}, "ground_state": {"method": "r²SCAN", "program": "our DFT code", "energy_above_hull_meV_per_atom": 0, "magnetic_order": "none"}, "notes_on_the_results": {"notes": ["VASP then ran HSE06 on four of the defect's structures and on the perfect cell, with the atoms held. Those are the states that were stable in r²SCAN or might become so, and the hybrid hasn't tested any other charge. The valence-band top is the perfect cell's highest level, moved by r²SCAN's step from its k-point to the true top, and the gap of 5.2 eV is HSE06's by our DFT code. These values leave out spin–orbit coupling, which narrows the ground state's gap by 0.05 eV.", "The study in r²SCAN has these doubts. The closed shell at a charge of 0 came out unstable beside a stable open one, from whose structure it wasn't started. So a lower form or spin of it may have been missed, and its energy and levels aren't settled. By this method a hole also traps itself in the perfect crystal, by 0.84 eV, so no more than the rest of its depth binds it to the defect. The hybrid ran only on its structures, so a level beside a charge of 0 isn't settled here either.", "As the Fermi level rises through the gap, the defect's charge seems to go from +1 to −2. (+1/−2) isn't settled, and came out 1.61 eV above the valence-band top and 3.61 eV below the conduction-band bottom. It takes more than one electron at once (negative U), and there the charge 0 lies 0.16 eV higher and −1 lies 0.18 eV higher.", "Counting from the valence-band top, the study from r²SCAN's energies, in the same gap, has (+1/−1) unsettled at 1.35 eV; (−1/−2) at 1.82 eV. That study's energy at a charge of −1 isn't plain r²SCAN's, whose self-interaction tends to spread a carrier. The trapped hole's energy is taken from its orbital, as calculated in the same structure without that carrier. Not all of that study's levels are settled.", "At a charge of −2, it has 6 O at 1.95 to 2.03 Å, where Ta had 6 O at 1.96 to 2.01 Å. At a charge of +1, with one unpaired electron and 95% of the atoms' spin on two O, it has 5 O at 1.83 to 2.14 Å, where Ta had 6 O at 1.96 to 2.01 Å (of which 1 O is now 2.68 Å away), and lies 0.5 Å off the site, and one O atom has moved 1.2 Å off its site, and two O have formed a bond of 1.36 Å.", "At a charge of +1, HSE06 leaves a force of 1.6 eV/Å, net of any in the perfect cell, on an atom, so that state might gain up to some tenths of an eV by relaxing. With self-interaction taken out, the study in r²SCAN traps a hole 1.82 eV from the valence-band top, at a charge of −1. Methods can differ by half an eV or more on such a carrier, even on one structure."]}, "run_times": {"this_property": ["Our DFT code, r²SCAN single point (16 atoms, 45 k-points): 3 s on 4 vCPUs (AMD EPYC 9R05).", "Our DFT code, HSE06 single point with band energies (16 atoms, 24 k-points, bands at 1 k-point): 41 s on 16 vCPUs (AMD EPYC).", "Our DFT code, r²SCAN single point with band energies (16 atoms, 100 k-points, bands at 4 k-points): 12 s on 4 vCPUs (Intel Xeon 6975P-C).", "Our DFT code, r²SCAN DFPT Γ-point phonons, permittivity and Born charges with their ground state (16 atoms, 45 k-points, further k-points of its own for the field's response): 27 s on 16 vCPUs (AMD EPYC).", "pydefect, finite-size charge corrections, 36 runs: 2 to 4 s each on 4 vCPUs, summing to 94 s.", "Its runs, timed or not, include those on the perfect crystal, and the semilocal search for the defect's structures."]}}